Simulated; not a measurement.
{"material": "amorphous Sc₀.₆Ga₀.₄O₁.₅ on monolayer WSe₂", "family": "amorphous insulators on monolayer channels", "design": {"channel": "WSe2", "host": "Sc", "guest": "Ga", "share": 0.4, "nitrogen": 0}, "what": "one cell of amorphous Sc₀.₆Ga₀.₄O₁.₅", "formula": "Ga18Sc28O69", "method": "Quenched from the melt with the learned potential PET-MAD, which also gave the vibrations, and relaxed with its cell in r²SCAN (our DFT code). The gap with vibrations is from one snapshot, so its difference from the gap at rest is noisy. A gap is at Γ. It passes over one filled level for every 20 anions, and up to as many empty ones that are spread over fewer than ten atoms. The optical permittivity is from r²SCAN in VASP.", "check_against_measurements": {"summary": "This method failed its check, against 20 barriers for holes by photoemission on MoS₂ and WS₂ of one or more layers. A change of insulator was 1.31 eV off (root mean square), where 0.5 was allowed and predicting no change gives 1.28. The values were 1.0 eV off, and the worst, one each of TiO₂ and ZnO, 2.5 eV. Three changes of channel on silica were 0.95 eV off, against 0.57. Six conduction edges by internal photoemission were from 0.4 eV too low to 1.4 eV too high. These figures are from before hydrogen was tethered to the anions in the melt. The channel's gap, which the barrier for electrons subtracts, is unchecked, as are the density, the permittivity and the bonds.", "properties": {}}, "caveats": ["By our own rule, a cell is partly crystallised if its cations' strongest Bragg peak is over half a perfect crystal's. Glassy ones have 0.15 to 0.4 of it, and some lie between.", "The hybrid's gaps of these glasses can miss those of real films by about 2 eV either way. Silica's is 9.9 eV against a measured 8.9 (Afanas'ev and Stesmans, 2000)."], "quench_ps": 14.4, "partly_crystallised": false, "density_g_cm3": 4.136, "optical_permittivity_zz": 3.759, "gap_ev": {"r2scan": 4.093, "hse06": 5.153, "dielectric_dependent_pbe0": 6.046, "dielectric_dependent_pbe0_with_vibrations": 5.729}, "cations": {"Ga": {"anions_around": 4.278, "median_bond_angstrom": 1.86}, "Sc": {"anions_around": 5.75, "median_bond_angstrom": 2.111}}, "largest_force_left_ev_angstrom": 0.028, "structure_from_learned_potential": {"lattice_angstrom": [[11.363, 0.0, 0.0], [0.0, 11.363, 0.0], [0.0, 0.0, 11.363]], "sites_fractional": [["O", 0.5639, 0.14, 0.9952], ["Sc", 0.9477, 0.7143, 0.8506], ["Sc", 0.2385, 0.9977, 0.7521], ["O", 0.6482, 0.4483, 0.9438], ["O", 0.0736, 0.0378, 0.046], ["O", 0.3869, 0.4684, 0.3325], ["O", 0.4358, 0.7258, 0.2221], ["Sc", 0.9408, 0.0617, 0.3909], ["O", 0.66, 0.7522, 0.1245], ["O", 0.4518, 0.3722, 0.104], ["O", 0.6855, 0.6972, 0.6606], ["O", 0.9099, 0.7869, 0.6718], ["O", 0.8307, 0.2612, 0.7277], ["O", 0.4891, 0.8753, 0.0059], ["O", 0.3087, 0.9321, 0.2876], ["Sc", 0.9866, 0.95, 0.6875], ["Sc", 0.7068, 0.5767, 0.8028], ["O", 0.917, 0.0925, 0.5753], ["O", 0.0869, 0.8144, 0.2364], ["Sc", 0.7317, 0.8586, 0.7419], ["Sc", 0.8576, 0.335, 0.8999], ["Ga", 0.2168, 0.711, 0.7247], ["Sc", 0.4299, 0.5527, 0.1783], ["Sc", 0.42, 0.2418, 0.9915], ["Ga", 0.7724, 0.1183, 0.6621], ["O", 0.2078, 0.3003, 0.2306], ["Ga", 0.1552, 0.4551, 0.2224], ["Ga", 0.6929, 0.4307, 0.0981], ["Ga", 0.487, 0.4107, 0.6797], ["O", 0.1104, 0.6561, 0.8292], ["O", 0.0872, 0.0862, 0.748], ["O", 0.6815, 0.7513, 0.3833], ["O", 0.1563, 0.4427, 0.4083], ["O", 0.2433, 0.7053, 0.4131], ["O", 0.4132, 0.5427, 0.6086], ["Ga", 0.1539, 0.35, 0.9308], ["O", 0.8989, 0.8916, 0.0981], ["O", 0.9583, 0.2559, 0.391], ["O", 0.3701, 0.1458, 0.1607], ["Sc", 0.7104, 0.1292, 0.118], ["O", 0.4558, 0.8364, 0.5898], ["Ga", 0.5717, 0.9945, 0.9275], ["O", 0.3824, 0.5739, 0.0062], ["O", 0.3512, 0.7465, 0.7996], ["Ga", 0.1973, 0.0017, 0.3777], ["O", 0.4436, 0.3593, 0.8323], ["O", 0.5416, 0.0297, 0.4594], ["O", 0.1597, 0.6091, 0.6073], ["Sc", 0.2588, 0.7587, 0.2427], ["Sc", 0.4918, 0.6957, 0.6737], ["Ga", 0.3486, 0.8358, 0.9374], ["Ga", 0.5702, 0.195, 0.5011], ["O", 0.1688, 0.2513, 0.577], ["O", 0.7708, 0.7446, 0.8893], ["O", 0.0121, 0.6742, 0.0247], ["Sc", 0.9133, 0.0269, 0.956], ["O", 0.1578, 0.8536, 0.6698], ["Ga", 0.4867, 0.4925, 0.9175], ["Sc", 0.1103, 0.7643, 0.508], ["O", 0.5207, 0.2201, 0.3432], ["O", 0.9771, 0.4129, 0.5997], ["Sc", 0.2943, 0.5441, 0.469], ["Sc", 0.9787, 0.4987, 0.4313], ["O", 0.6488, 0.4464, 0.6812], ["O", 0.8091, 0.4557, 0.4294], ["Sc", 0.202, 0.5964, 0.9872], ["Ga", 0.5131, 0.981, 0.6253], ["O", 0.2408, 0.2292, 0.9807], ["O", 0.5731, 0.9273, 0.782], ["O", 0.4484, 0.2926, 0.5695], ["O", 0.8661, 0.8936, 0.3742], ["O", 0.7093, 0.2932, 0.1801], ["Sc", 0.1908, 0.1394, 0.1287], ["O", 0.0953, 0.099, 0.2946], ["Ga", 0.3188, 0.1936, 0.5695], ["O", 0.0239, 0.3242, 0.8333], ["Sc", 0.4419, 0.0568, 0.3055], ["O", 0.2946, 0.1398, 0.414], ["O", 0.5396, 0.6127, 0.8234], ["Sc", 0.7904, 0.2897, 0.3427], ["O", 0.7276, 0.9116, 0.5649], ["O", 0.2382, 0.7793, 0.0417], ["O", 0.9997, 0.4898, 0.2533], ["Sc", 0.7896, 0.3888, 0.5968], ["O", 0.3102, 0.9869, 0.9017], ["Sc", 0.0154, 0.2293, 0.6694], ["O", 0.8326, 0.0091, 0.7762], ["O", 0.962, 0.6843, 0.4389], ["Ga", 0.9484, 0.5549, 0.114], ["O", 0.7224, 0.2527, 0.5022], ["Sc", 0.6878, 0.9422, 0.3829], ["O", 0.8897, 0.5359, 0.7981], ["O", 0.8553, 0.664, 0.2099], ["O", 0.619, 0.5297, 0.204], ["O", 0.0836, 0.9428, 0.4742], ["O", 0.5813, 0.9703, 0.2305], ["Sc", 0.3968, 0.3063, 0.2593], ["Ga", 0.6988, 0.6585, 0.2546], ["Sc", 0.0626, 0.4976, 0.7373], ["Ga", 0.527, 0.8368, 0.1564], ["O", 0.8396, 0.1871, 0.9962], ["Ga", 0.9404, 0.7784, 0.2882], ["O", 0.2405, 0.5866, 0.1834], ["O", 0.6111, 0.1204, 0.6523], ["Sc", 0.7979, 0.7522, 0.5239], ["O", 0.7224, 0.9753, 0.9953], ["O", 0.7822, 0.1009, 0.3027], ["O", 0.3656, 0.0674, 0.655], ["Sc", 0.071, 0.8563, 0.0556], ["Ga", 0.7699, 0.8221, 0.035], ["O", 0.2097, 0.4678, 0.8392], ["O", 0.001, 0.8826, 0.8782], ["Sc", 0.133, 0.2615, 0.3942], ["O", 0.1072, 0.4502, 0.0533], ["O", 0.8491, 0.4503, 0.0446]]}, "structure_after_r2scan": {"lattice_angstrom": [[11.468, -0.174, -0.122], [-0.174, 11.399, -0.162], [-0.122, -0.162, 11.117]], "sites_fractional": [["O", 0.5757, 0.14, 0.994], ["Sc", 0.9411, 0.7114, 0.8514], ["Sc", 0.2283, 0.0036, 0.7453], ["O", 0.632, 0.4574, 0.9488], ["O", 0.0822, 0.0336, 0.043], ["O", 0.3854, 0.465, 0.3379], ["O", 0.4376, 0.7223, 0.2247], ["Sc", 0.942, 0.0652, 0.3744], ["O", 0.6633, 0.7478, 0.1201], ["O", 0.4501, 0.3701, 0.1083], ["O", 0.6803, 0.6989, 0.6658], ["O", 0.9012, 0.7936, 0.6814], ["O", 0.8355, 0.263, 0.729], ["O", 0.4794, 0.8798, 0.0103], ["O", 0.3096, 0.9351, 0.2876], ["Sc", 0.9766, 0.9522, 0.6434], ["Sc", 0.6985, 0.5764, 0.8119], ["O", 0.9124, 0.0995, 0.5611], ["O", 0.0903, 0.8073, 0.2718], ["Sc", 0.7351, 0.8621, 0.7538], ["Sc", 0.8766, 0.34, 0.8983], ["Ga", 0.2073, 0.7166, 0.7221], ["Sc", 0.4262, 0.5477, 0.184], ["Sc", 0.4305, 0.2392, 0.9892], ["Ga", 0.7693, 0.1212, 0.6566], ["O", 0.2105, 0.3003, 0.2239], ["Ga", 0.1526, 0.4503, 0.2124], ["Ga", 0.687, 0.4291, 0.0985], ["Ga", 0.4864, 0.4144, 0.6786], ["O", 0.103, 0.6609, 0.8296], ["O", 0.0659, 0.0764, 0.7566], ["O", 0.6789, 0.7547, 0.3836], ["O", 0.1543, 0.4416, 0.4075], ["O", 0.2566, 0.7056, 0.417], ["O", 0.4141, 0.5433, 0.6097], ["Ga", 0.1742, 0.3538, 0.9175], ["O", 0.8969, 0.8702, 0.1508], ["O", 0.9598, 0.2537, 0.383], ["O", 0.3758, 0.1449, 0.153], ["Sc", 0.7351, 0.1305, 0.1023], ["O", 0.4495, 0.8364, 0.5881], ["Ga", 0.5743, 0.9893, 0.9339], ["O", 0.3736, 0.5723, 0.0105], ["O", 0.3424, 0.7467, 0.8029], ["Ga", 0.1999, 0.0092, 0.3726], ["O", 0.4374, 0.3599, 0.8297], ["O", 0.5415, 0.0299, 0.4601], ["O", 0.1551, 0.6111, 0.6005], ["Sc", 0.2645, 0.7587, 0.2452], ["Sc", 0.4884, 0.7026, 0.6786], ["Ga", 0.3365, 0.8431, 0.9404], ["Ga", 0.5716, 0.1949, 0.5057], ["O", 0.1694, 0.2387, 0.5765], ["O", 0.7701, 0.7372, 0.8967], ["O", 0.0097, 0.6708, 0.0336], ["Sc", 0.9588, 0.0517, 0.9109], ["O", 0.1467, 0.8546, 0.6671], ["Ga", 0.4754, 0.4977, 0.9178], ["Sc", 0.1162, 0.7687, 0.4864], ["O", 0.5318, 0.2202, 0.3417], ["O", 0.9825, 0.4054, 0.5945], ["Sc", 0.2934, 0.5449, 0.4712], ["Sc", 0.9792, 0.4998, 0.429], ["O", 0.6468, 0.4451, 0.682], ["O", 0.8109, 0.4499, 0.4332], ["Sc", 0.1978, 0.6008, 0.9887], ["Ga", 0.5114, 0.9806, 0.6272], ["O", 0.25, 0.229, 0.967], ["O", 0.5725, 0.922, 0.7837], ["O", 0.4504, 0.2917, 0.5675], ["O", 0.8697, 0.8945, 0.4024], ["O", 0.7195, 0.2932, 0.1734], ["Sc", 0.2013, 0.1431, 0.1194], ["O", 0.0983, 0.0982, 0.2849], ["Ga", 0.3213, 0.1924, 0.5662], ["O", 0.0366, 0.324, 0.8246], ["Sc", 0.4504, 0.0542, 0.2977], ["O", 0.3007, 0.1504, 0.4027], ["O", 0.5341, 0.6159, 0.8267], ["Sc", 0.7889, 0.2851, 0.3445], ["O", 0.7214, 0.9119, 0.5727], ["O", 0.2288, 0.7854, 0.0484], ["O", 0.9997, 0.4791, 0.2475], ["Sc", 0.793, 0.3948, 0.6061], ["O", 0.2999, 0.9893, 0.8974], ["Sc", 0.0126, 0.2331, 0.6587], ["O", 0.8388, 0.0138, 0.7634], ["O", 0.9592, 0.6822, 0.4503], ["Ga", 0.9378, 0.5585, 0.1218], ["O", 0.7272, 0.2466, 0.5102], ["Sc", 0.688, 0.9399, 0.3895], ["O", 0.8837, 0.5273, 0.787], ["O", 0.8507, 0.6492, 0.2305], ["O", 0.6133, 0.5248, 0.2091], ["O", 0.0917, 0.9579, 0.4799], ["O", 0.582, 0.9596, 0.2357], ["Sc", 0.4002, 0.3024, 0.2668], ["Ga", 0.6935, 0.6572, 0.2541], ["Sc", 0.0649, 0.5009, 0.7315], ["Ga", 0.5314, 0.8265, 0.1536], ["O", 0.8633, 0.1873, 0.9863], ["Ga", 0.9302, 0.784, 0.2938], ["O", 0.2377, 0.5859, 0.1875], ["O", 0.6087, 0.1219, 0.6603], ["Sc", 0.7913, 0.7495, 0.5303], ["O", 0.7274, 0.9691, 0.9959], ["O", 0.7871, 0.0971, 0.2904], ["O", 0.3609, 0.0651, 0.6505], ["Sc", 0.059, 0.8575, 0.074], ["Ga", 0.7805, 0.826, 0.0422], ["O", 0.2147, 0.4786, 0.8286], ["O", 0.9692, 0.8758, 0.9152], ["Sc", 0.1336, 0.2638, 0.3888], ["O", 0.113, 0.4445, 0.0414], ["O", 0.8402, 0.4564, 0.0373]]}, "run_times": ["r²SCAN and HSE06 on the channel in our DFT code, 2 runs (3 to 12 atoms): 24 to 45 s each on 16 vCPUs (AMD EPYC, Intel Xeon).", "melt, quench and vibrations of the glass with PET-MAD, 6 runs (115 atoms): 1,354 to 2,599 s each on 4 vCPUs (AMD EPYC, Intel Xeon).", "r²SCAN relaxation of the glass in our DFT code, 6 runs (115 atoms): 100 to 635 s each on 16 vCPUs (AMD EPYC, Intel Xeon).", "levels of the glass in our DFT code, once with HSE06 and twice with dielectric-dependent PBE0, 6 runs (115 atoms): 388 to 642 s each on 16 vCPUs (AMD EPYC).", "melt and quench of the film with PET-MAD, 16 runs (142 atoms): 1,538 to 1,865 s each on 4 vCPUs (AMD EPYC, Intel Xeon).", "relaxation of the sheet on the film with PET-MAD and D3, 16 runs (178 atoms): 248 to 851 s each on 4 vCPUs (AMD EPYC, Intel Xeon).", "r²SCAN+rVV10 relaxation of the stack in our DFT code, 16 runs (178 atoms): 82 to 169 s each on 16 vCPUs (AMD EPYC, Intel Xeon)."]}